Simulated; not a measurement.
{"formula": "Ni2VTeSe2", "space_group": "P2_1/m", "property": "orbital make-up of the electronic states", "method": {"name": "r²SCAN+rVV10, with Löwdin's projections of the states", "program": "our DFT code", "known_error": "In our tests on 61 crystals, our DFT code and VASP agreed within 0.05 eV on a centre and 1 point on a share nine times in ten, but another choice of orbitals often changes a share by 10 to 60% of itself, and typically moves a centre by 0.1 eV, or by 0.3 for an early metal's d and 0.7 for a metal's p."}, "notes": ["Our DFT code projects the states on free atoms' orbitals, made orthogonal by Löwdin's method, and our own script averages over energy, so counts and shares are approximate.", "A shell's centre is the mean energy of the middle 80% of its filled states, over all its element's atoms, and its marks are the means around their 10% and 90% points. Its count includes its share of the bonds, so a formally empty shell has one too.", "Energies are from the Fermi level, and states are counted down to −12 eV, or −17 for V 3d, Te 5s, Te 5p and Se 4p. A shell may have gaps between its marks, so its centre is a mean and needn't be a level. Weight in a distant band can pull a mark far out, and the centre too.", "Densities of states are of both spins, and are converged to about 5%, except beside narrow peaks and in dips. Those at the Fermi level are averaged over about 0.1 eV, so beside a steep edge they take in its tail.", "The rest of the states lies in shells that aren't named, such as most elements' outer s, or in no orbital, as between the atoms. Most metals' empty p shells aren't projected on, so their neighbours' counts and shares take in part of that weight.", "These states are calculated without spin–orbit coupling, which would split Se 4p and Te 5p.", "The remaining notes are on the crystal's structure and ground state.", "Without a U, r²SCAN+rVV10 can turn an insulating sulfide or selenide with moments into a metal, as r²SCAN did GaV₄S₈ in our tests, though most such metals had no gap in HSE06 either.", "r²SCAN+rVV10 can give a metal moments that are too large, or that the real one lacks, and can choose the wrong order."], "values": {"filled_shells": {"Ni 3d": {"electrons_per_atom": 8.8, "centre_eV": -2.03, "lower_mark_eV": -4.1, "upper_mark_eV": -0.6}, "V 3d": {"electrons_per_atom": 3.9, "centre_eV": -2.12, "lower_mark_eV": -5.3, "upper_mark_eV": -0.5}, "Te 5s": {"electrons_per_atom": 1.8, "centre_eV": -11.66, "lower_mark_eV": -12.5, "upper_mark_eV": -7.0}, "Te 5p": {"electrons_per_atom": 4.2, "centre_eV": -3.44, "lower_mark_eV": -5.6, "upper_mark_eV": -0.8}, "Se 4p": {"electrons_per_atom": 4.5, "centre_eV": -3.87, "lower_mark_eV": -5.9, "upper_mark_eV": -1.1}}, "states_at_the_fermi_level_per_eV_per_atom": 0.44, "mean_states_per_eV_per_atom_in_ranges_from_the_fermi_level": {"−1.5 to 0 eV": 1.14, "−0.3 to 0 eV": 0.74, "0 to 0.3 eV": 0.3, "0 to 1.5 eV": 0.58}, "shares_at_the_fermi_level_percent": {"Ni 3d": 44, "V 3d": 20, "Se 4p": 17, "Te 5p": 15, "the rest": 4}, "states_at_the_fermi_level_per_eV_per_atom_of_its_element": {"Ni 3d": 0.59, "V 3d": 0.52, "Te 5s": 0.008, "Te 5p": 0.41, "Se 4p": 0.23}}, "structure": {"cell": {"a": 7.121, "b": 3.47, "c": 9.901, "beta": 106.9}, "sites": [["Ni", "2e", 0.0545, 0.25, 0.4345], ["Ni", "2e", 0.5931, 0.25, 0.0884], ["V", "2e", 0.2179, 0.25, 0.6966], ["Te", "2e", 0.5968, 0.25, 0.8295], ["Se", "2e", 0.7227, 0.25, 0.4857], ["Se", "2e", 0.9319, 0.25, 0.1863]], "relaxed_in": "r²SCAN+rVV10", "starting_structure": "a calculated one from the Open Quantum Materials Database"}, "ground_state": {"method": "r²SCAN+rVV10", "program": "our DFT code", "energy_above_hull_meV_per_atom": 77, "magnetic_order": "antiferromagnetic"}, "notes_on_the_results": {"notes": ["Within 1.5 eV of the Fermi level the density of states, per eV and atom and averaged over about 0.1 eV, is highest (1.50) at −1.15 eV. Within 1.5 eV of the Fermi level it is lowest (0.25) at +0.25 eV."]}, "run_times": {"this_property": ["Our DFT code, r²SCAN+rVV10 single point with density of states (24 atoms, 120 k-points, 665-point k-mesh for the density of states, spin-polarised): 6.1 min on 16 vCPUs (AMD EPYC)."]}}